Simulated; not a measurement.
{"what": "the O 1s, In 3d and Ga 2p XPS lines at a defect", "defect": "a vacancy of O", "passivant": "H", "place": "1.3 Å into the amorphous In₃GaZn₂O₈ from interface 1, amorphous In₃GaZn₂O₈ under amorphous Al₂O₃", "stack": "amorphous Al₂O₃ on amorphous In₃GaZn₂O₈", "model": "The clean cell has 270 atoms and is 11.0 × 11.0 Å in the plane. It repeats 15 Å of amorphous In₃GaZn₂O₈ and 12 Å of amorphous Al₂O₃, with no vacuum. The periodic stack has 15 Å of amorphous In₃GaZn₂O₈ and 12 Å of amorphous Al₂O₃, with two abrupt interfaces and no hydrogen. Both glasses were melted and quenched together, with walls to keep their cations from mixing, on the learned potential NEP89, and then annealed on the learned potential PET-MAD, while a restraint kept the layers from polarising along the normal. This one was chosen from 8 that r²SCAN relaxed, by their energies, gaps, built-in fields and odd coordinations. It was quenched as InGaZnO₄, and In then replaced half of the Ga, evenly in depth and on the sites with more neighbours. r²SCAN aged it by keeping whichever of 882 local disturbances lowered it, and relaxed its atoms and its period at a fixed area. The glass rearranged on that replacement, with atoms moving by up to 2.1 Å, so a site may have other neighbours than in the InGaZnO₄ stack. It is one model of many possible local structures.", "method": "XPS binding energies by ΔSCF in VASP 6.6.1, with plane waves to 420 eV and PAW potentials, in the screened hybrid HSE06, the meta-GGA r²SCAN and the GGA PBEsol, each self-consistent. A binding energy is the total energy with one core electron taken from one atom, less the ground state's, with the atoms held. The valence electrons relax about the hole. The hole is spherical and has no spin, and the other core electrons are frozen, so there are no multiplets, spin–orbit splittings, satellites or widths. The structures were relaxed beforehand in our DFT code's HSE06. The runs have the one k-point (¼, ¼, ¼). The electron leaves the cell, and the hole's periodic images are removed by this study's own solution of Komsa and Pasquarello's model, with the layers' calculated optical permittivities. That leaves a lone hole at its nearest interface, with the thick layer on each side going on for ever, and with any layer of under 8.5 Å between them as it is. No layer has free carriers. The defect has the lowest form that a search found near its site, from starts that were built by rule or proposed by learned potentials. It's named as it was built, and its bonds show what it became. Only a few of the added and near atoms have a hole. Most near ones were picked for a bond to an added atom or for the largest change of their potential in our DFT code, so they aren't typical. Each charge has the spin that a search for lower electronic states found in our DFT code, and keeps it with the hole. Of the charges that stayed at the defect, those given are up to three that HSE06 has lowest as the Fermi level crosses the upper half of the gap of amorphous In₃GaZn₂O₈, with the one at its top, and the neutral one of a bare O vacancy. None under −4 was tried, and those over +4 only for some impurities and added protons. The defect's own images are removed by that model too, with static permittivities, and its cell is lined up with the clean stack at the far atoms. The PAW files are Al_GW, Ga_d, H, In_d, O and Zn. VASP's warning from BRMIX comes once, as a charged cell's run starts from neutral atoms' densities, and is harmless there. Where mixing didn't settle, a run went on by direct minimisation, and any error from FEXCP is that first try's.", "known_errors": "Against measurements, this study's HSE06 values (r²SCAN's at metals) were off on average by 0.32 eV (28.4%) in 55 shifts of atoms at interfaces or defects (with the right sign in 50 of the 51 of 0.3 eV or more), 0.33 eV (12.1%) in 16 shifts between layers (with the right sign in 16 of the 16 of 0.3 eV or more) and 0.42 eV (42% of a typical shift of 1 eV) in 38 lines counted from another element's or from a metal's Fermi level. Our marks are 25% with nine right signs in ten for each of the first two groups, and 0.5 eV for the third. By those, the first misses. Without GeO₂'s values, whose miss led us to change Ge's PAW file, the first group was 0.29 eV (26.6%) off, and the first misses. 49 more measured values have no calculated one. A measured peak's assignment to a bonding is itself often inferred, and some were measured on another shell, as Ga's and Ge's 3d. Of the shifts in the first two groups, O's 12 were 0.50 eV (32.1%) off; In's 2 were 0.20 eV (41%) off, too small; Ga's 6 were 0.39 eV (55%) off, too small. As a test of the frozen core, HSE06's shifts between gas molecules were set against all-electron ΔSCF in PySCF: O 1s was, on average over 15 shifts, 0.02 eV (1%) off; In 3d was, in one shift, within 0.01 eV (1%); Ga 2p was, on average over 2 shifts, 0.08 eV (5%) too large. In r²SCAN, a cell of twice the area moved six shifts in three clean stacks by up to 0.04 eV (4% of a shift of 1 eV), and a 4 × 4 mesh of k-points by up to 0.01. A shift between two layers includes this model's interface dipole. Its error can only be judged from the band offsets, which have the functional's own error too. Over this study's defects the size checks average 0.02, 0.03 and 0.07 eV at charges 0, ±1 and ±2 (about 9, 3 and 6% of the initial-state changes), though far-reaching forms have none. At ±3 and ±4, where few have one, the correction for the defect's images averages 0.4 eV (25%). No higher charge has one, so those are the least sure. ", "notes": ["With the defect in charge +3, the passivant has left the vacancy's neighbours, and bonds only to O246; the vacancy has moved or spread from the site that is named; H271 lies 4.0 Å from the site of O117, on which it was put; 14 bonds beyond the defect's own atoms have formed or broken, so the changes include a rearrangement of the stack.", "A hole and its periodic images can pull an empty level under the filled ones, and the lowest state then has electrons in that level, which sudden photoemission need not put there. Where that happened or was likely, or the run didn't settle, the value is instead that of the state which direct minimisation reaches from the ground state's orbitals, with no empty bands, of which VASP warns. That is so in PBEsol for In25 in charge +3."], "conventions": "A shift is positive where the binding energy is higher, and counts from a layer's mean line in the clean stack: O 1s, In 3d and Ga 2p from that of the amorphous In₃GaZn₂O₈ and O 1s from that of the amorphous Al₂O₃. A mean line is that of the layer's regular inner atoms, with their mean initial state and the mean screening of up to three of them. A shift's initial-state part is that of the core's Kohn–Sham level in the ground state, and its final-state part is the rest, which comes from how the hole is screened. Where both layers have an element, each atom's shift counts from the layer in which it lies. No shift between the two layers is given, since this model's interface dipole is probably far from a real stack's. Each binding energy is calculated as a difference from the same line in a gas, and put on an absolute scale by the measured O 1s at 539.9 eV in H₂O (as given in Huang, J. Chem. Theory Comput., 20, 7990, 2024). A shift uses no measured value. The valence edge of amorphous In₃GaZn₂O₈ is its bulk's, at the layer's middle in the clean stack, in each functional's own bands, and a crystal's includes spin–orbit coupling. Its distance from this cell's last filled level is our DFT code's, with r²SCAN's for PBEsol. A measurement from the Fermi level is higher by that level's height over the edge. An IAO charge is an atom's charge in our DFT code's intrinsic atomic orbitals, in HSE06, without the hole. Atoms keep their numbers in the clean stack. A depth counts from the plane that divides two layers, which an interface's own atoms can lie on either side of. Interface 1 is amorphous In₃GaZn₂O₈ under amorphous Al₂O₃. Interface 2 is amorphous In₃GaZn₂O₈ over amorphous Al₂O₃. Added atoms follow the last. A change is an atom's binding energy with the defect, less its own in the clean stack. Places in Å count from the defect's centre, with z across the layers.", "mean_lines_of_the_clean_stack": [{"line": "In 3d", "layer": "amorphous In₃GaZn₂O₈", "inner_atoms": 18, "of_which_a_hole_counts_in_the_mean": 3, "shift_eV": "the zero", "In 3d binding energy from the valence edge of amorphous In₃GaZn₂O₈, less that of gaseous InCl₃ from the vacuum, eV": {"HSE06": -11.09, "r²SCAN": -10.31, "PBEsol": -10.1}, "standard_deviation_of_their_initial_state_shifts_in_PBEsol_eV": 0.25, "slope_of_the_layer's_initial_state_shifts_along_z_in_PBEsol_eV_per_nm": 0.07, "part of the line that is screening by the other layers, in the continuum model, eV": 0.03}, {"line": "Ga 2p", "layer": "amorphous In₃GaZn₂O₈", "inner_atoms": 6, "of_which_a_hole_counts_in_the_mean": 3, "shift_eV": "the zero", "Ga 2p binding energy from the valence edge of amorphous In₃GaZn₂O₈, less that of gaseous GaCl₃ from the vacuum, eV": {"HSE06": -10.93, "r²SCAN": -10.17, "PBEsol": -9.94}, "standard_deviation_of_their_initial_state_shifts_in_PBEsol_eV": 0.24, "slope_of_the_layer's_initial_state_shifts_along_z_in_PBEsol_eV_per_nm": 0.07, "part of the line that is screening by the other layers, in the continuum model, eV": 0.04}, {"line": "O 1s", "layer": "amorphous In₃GaZn₂O₈", "inner_atoms": 47, "of_which_a_hole_counts_in_the_mean": 3, "shift_eV": "the zero", "O 1s binding energy from the valence edge of amorphous In₃GaZn₂O₈, eV": {"HSE06": 527.79, "r²SCAN": 528.61, "PBEsol": 528.94}, "standard_deviation_of_their_initial_state_shifts_in_PBEsol_eV": 0.36, "slope_of_the_layer's_initial_state_shifts_along_z_in_PBEsol_eV_per_nm": 0.07, "part of the line that is screening by the other layers, in the continuum model, eV": 0.03}, {"line": "O 1s", "layer": "amorphous Al₂O₃", "inner_atoms": 37, "of_which_a_hole_counts_in_the_mean": 3, "shift_eV": "the zero", "standard_deviation_of_their_initial_state_shifts_in_PBEsol_eV": 0.4, "slope_of_the_layer's_initial_state_shifts_along_z_in_PBEsol_eV_per_nm": 0.36, "part of the line that is screening by the other layers, in the continuum model, eV": -0.06}], "the_same_atoms_in_the_clean_stack": [{"atom": "O246", "place": "1.8 Å into the amorphous In₃GaZn₂O₈ from interface 1", "bonds_angstrom": {"Zn47": 1.839, "Ga18": 1.839, "In40": 2.156}, "bond_angles_degrees": [96, 130, 133], "iao_charge": -0.99, "O 1s shift, eV": {"HSE06": -0.53, "r²SCAN": -0.47, "PBEsol": -0.42}, "parts_of_PBEsol's_shift_eV": {"initial_state": -0.78, "final_state": 0.36}}, {"atom": "In25", "place": "0.6 Å into the amorphous Al₂O₃ from interface 1", "bonds_angstrom": {"O106": 2.096, "O117": 2.123, "O229": 2.161, "O122": 2.163, "O225": 2.196}, "iao_charge": 1.31, "In 3d shift, eV": {"HSE06": 0.39, "r²SCAN": 0.39, "PBEsol": 0.39}, "parts_of_PBEsol's_shift_eV": {"initial_state": 0.13, "final_state": 0.26}}, {"atom": "Ga8", "place": "1.0 Å into the amorphous In₃GaZn₂O₈ from interface 1", "bonds_angstrom": {"O253": 1.809, "O204": 1.839, "O117": 1.844, "O83": 1.844}, "iao_charge": 1.11, "Ga 2p shift, eV": {"HSE06": -0.54, "r²SCAN": -0.51, "PBEsol": -0.45}, "parts_of_PBEsol's_shift_eV": {"initial_state": -0.6, "final_state": 0.15}}], "with_the_defect": [{"charge": "+3", "net_spin_moment_mu_B": 0, "Fermi levels at which our DFT code's HSE06 has it lowest of the charges that stayed at the defect, in eV over the valence edge of amorphous In₃GaZn₂O₈ where that layer comes nearest, in a gap of 2.26 eV": [0.0, 2.26], "place": "0.9 Å into the amorphous In₃GaZn₂O₈ from interface 1", "new_bonds_angstrom": {"Ga8–O130": 1.92, "In25–O130": 2.44, "In31–O218": 2.39, "In38–O138": 2.5, "Zn43–O104": 2.14, "Zn47–O268": 2.07, "O82–Al149": 1.98, "O134–Al171": 2.16, "Al172–O221": 2.0, "O246–H271": 1.0}, "broken_bonds_angstrom": {"In12–O268": 2.58, "In40–O130": 4.14, "Zn43–O85": 2.56, "Zn47–O240": 3.18, "O82–Al176": 2.75}, "atoms_with_a_hole": [{"atom": "O246", "which": "bonded to the added H", "place": "1.6 Å into the amorphous In₃GaZn₂O₈ from interface 1", "bonds_angstrom": {"H271": 1.002, "Zn47": 1.974, "Ga18": 2.019, "In40": 2.345}, "iao_charge": -0.85, "O 1s shift, eV": {"HSE06": 2.13, "r²SCAN": 2.11, "PBEsol": 1.92}, "parts_of_PBEsol's_shift_eV": {"initial_state": 1.19, "final_state": 0.73}, "change_eV": {"HSE06": 2.66, "r²SCAN": 2.59, "PBEsol": 2.33}, "parts_of_PBEsol's_change_eV": {"initial_state": 1.97, "final_state": 0.36}}, {"atom": "In25", "which": "5.2 Å from the defect's centre", "place": "0.6 Å into the amorphous Al₂O₃ from interface 1", "bonds_angstrom": {"O106": 2.068, "O229": 2.109, "O122": 2.113, "O225": 2.183, "O130": 2.444}, "iao_charge": 1.33, "In 3d shift, eV": {"HSE06": 1.46, "r²SCAN": 1.39, "PBEsol": 1.3}, "parts_of_PBEsol's_shift_eV": {"initial_state": 1.08, "final_state": 0.22}, "change_eV": {"HSE06": 1.06, "r²SCAN": 0.99, "PBEsol": 0.91}, "parts_of_PBEsol's_change_eV": {"initial_state": 0.94, "final_state": -0.03}}, {"atom": "Ga8", "which": "2.6 Å from the defect's centre", "place": "0.9 Å into the amorphous In₃GaZn₂O₈ from interface 1", "bonds_angstrom": {"O253": 1.785, "O204": 1.806, "O83": 1.81, "O130": 1.922}, "iao_charge": 1.12, "Ga 2p shift, eV": {"HSE06": 0.49, "r²SCAN": 0.47, "PBEsol": 0.44}, "parts_of_PBEsol's_shift_eV": {"initial_state": 0.37, "final_state": 0.07}, "change_eV": {"HSE06": 1.03, "r²SCAN": 0.98, "PBEsol": 0.89}, "parts_of_PBEsol's_change_eV": {"initial_state": 0.97, "final_state": -0.08}}], "near_atoms_angstrom": {"H271": [0.0, 0.0, 0.0], "O246": [0.53, 0.45, -0.73], "O204": [-0.96, -0.76, 0.97], "Zn47": [1.83, 1.53, 0.29], "Ga18": [0.56, -0.88, -2.25], "Ga8": [-1.4, -2.19, -0.05], "O105": [-1.98, 1.71, -0.01], "Al149": [-2.47, 0.23, 0.97], "O253": [-0.26, -2.32, -1.42], "In40": [-0.95, 1.87, -1.87], "O240": [0.65, -0.12, 2.74], "O78": [-0.94, 0.12, -2.97], "Al172": [-0.98, -0.99, 2.83], "Al153": [0.0, 1.53, 2.86], "O130": [-3.08, -1.27, -0.21], "O82": [-1.82, 0.72, 2.77], "O216": [3.4, 0.42, 0.28], "In25": [-4.34, -2.52, 1.47]}, "PBEsol's initial-state changes of the near atoms' lines, with no hole, eV": {"O246 1s": 1.97, "O204 1s": 0.73, "Zn47 2p": 0.76, "Ga18 2p": 0.91, "Ga8 2p": 0.97, "O105 1s": 1.58, "Al149 2p": 1.63, "O253 1s": 0.65, "In40 3d": 1.35, "O240 1s": -0.23, "O78 1s": 1.12, "Al172 2p": 0.51, "Al153 2p": 0.23, "O130 1s": 2.01, "O82 1s": 0.73, "O216 1s": 0.72}}], "agreement_of_the_functionals_on_the_changes": {"margin": 0.1, "all methods": {"on_each_atom's_sign": {"agree": 3, "disagree": 0}, "on_each_pair's_order": {"agree": 2, "disagree": 0, "too_close_to_tell": 1}}, "r²SCAN against HSE06": {"on_each_atom's_sign": {"agree": 3, "disagree": 0}, "on_each_pair's_order": {"agree": 2, "disagree": 0, "too_close_to_tell": 1}, "mean_difference": -0.0633, "mean_absolute_difference_as_percent_of_the_mean_size": 4.0, "mean_absolute_difference_in_changes_between_atoms_as_percent_of_their_mean_size": 1.2}, "PBEsol against HSE06": {"on_each_atom's_sign": {"agree": 3, "disagree": 0}, "on_each_pair's_order": {"agree": 2, "disagree": 0, "too_close_to_tell": 1}, "mean_difference": -0.207, "mean_absolute_difference_as_percent_of_the_mean_size": 13.1, "mean_absolute_difference_in_changes_between_atoms_as_percent_of_their_mean_size": 11.7}}, "median minutes for one hole on 32 CPUs, with each functional starting from the last one's orbitals": {"PBEsol": 5.8, "r²SCAN": 5.4, "HSE06": 53.0}, "run_times": ["single points of the ground state in VASP, in PBEsol, then r²SCAN, then HSE06, 2 runs (270 atoms): 4,887 to 5,388 s each on 32 vCPUs (AMD EPYC, Intel Xeon).", "single points with a core hole in VASP, in PBEsol, then r²SCAN, then HSE06, 18 runs (270 atoms): 2,311 to 4,992 s each on 32 vCPUs (AMD EPYC, Intel Xeon).", "single points with a core hole and no empty bands in VASP, from PBEsol's ground state, in PBEsol (270 atoms): 522 s on 32 vCPUs (AMD EPYC)."]}